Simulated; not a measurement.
{"formula": "FeCo3Ga2", "space_group": "P4/mmm", "property": "Bader charges", "method": {"name": "r²SCAN, with Bader's analysis of the density", "program": "our DFT code", "known_error": "In our tests on over 100 crystals, our DFT code's and VASP's mean charges of an element differed by 0.01 e in the median, and by about 0.3 e at most, in perchlorates, where our DFT code's match a calculation with all the electrons."}, "notes": ["Sites are numbered by element in the order of the structure's list, and are given only where an element's atoms differ by 0.05 e or more.", "A Bader charge is not an oxidation state: in a salt it's usually smaller, and in an alloy it also counts how the atoms share the space.", "Our own script averages the atoms' charges, and gives any maximum of the density on a bond between two like atoms of a non-metal or metalloid to those atoms.", "Electrons between the atoms, as in an electride, count as an atom's unless the density has a maximum there.", "The remaining notes are on the crystal's structure and ground state.", "r²SCAN puts the magnetic metals Cr, Fe and Co too low in energy beside many of their compounds, so one that has been made can seem unstable, most of all where that element is among its competing phases.", "r²SCAN can give a metal moments that are too large, or that the real one lacks, and can choose the wrong order."], "caution": "The crystal's structure or ground state is in some doubt; see the notes after the results.", "values": {"mean_charges_e": {"Fe": 0.34, "Co": -0.29, "Ga": 0.26}, "charges_of_unlike_sites_e": {"Co1": -0.35, "Co2": -0.26}, "mean_basin_volumes_Å3": {"Fe": 10.6, "Co": 11.9, "Ga": 11.7}}, "structure": {"cell": {"a": 2.873, "c": 8.456}, "sites": [["Fe", "1a", 0, 0, 0], ["Co", "1d", 0.5, 0.5, 0.5], ["Co", "2h", 0.5, 0.5, 0.1613], ["Ga", "2g", 0, 0, 0.3319]], "relaxed_in": "r²SCAN", "starting_structure": "a calculated one from the Alexandria database"}, "ground_state": {"method": "r²SCAN", "program": "our DFT code", "energy_above_hull_meV_per_atom": 25, "magnetic_order": "ferrimagnetic"}, "notes_on_the_results": {"notes": ["The remaining notes are on the crystal's structure and ground state.", "Another structure of this formula, one built by analogy with a form of TiCo₃Ga₂, in space group P-3m1, lies 18 meV per atom below the crystal."]}, "run_times": {"this_property": ["Our DFT code, r²SCAN single point with Bader charges (6 atoms, 1,152 k-points, spin-polarised): 73 s on 4 vCPUs (AMD EPYC)."]}}